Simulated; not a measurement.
{"formula": "Ru2Al3", "space_group": "I4/mmm", "property": "shifts of the vibrations at Γ with pressure", "method": {"name": "harmonic modes at Γ, from force constants by perturbation theory in r²SCAN, in cells with 2% less and more volume, with the shape and atoms relaxed", "program": "The DFT code, with our own scripts for the modes and their slopes", "known_error": "In our only test on a metal, Sb, the slope was nearly twice the measured one, while in 14 insulators without moments, half of 62 measured slopes, all under 10 cm⁻¹ per GPa, were met within 0.4."}, "notes": ["A Grüneisen parameter is −d ln ν/d ln V, and a slope is that times the frequency over the bulk modulus, both at zero pressure and 0 K.", "In our tests, two codes' Grüneisen parameters differed by up to 0.15 for lines above 170 cm⁻¹, and mostly by up to 0.4 for those from 90 to 150, and none under 90 was compared. For a line near 90 cm⁻¹ that pressure softens fast, they were −5.9 and −4.4.", "The k-points can move a metal's low modes far: in our tests a denser mesh raised one by half in one metal, and made a large imaginary one real in another."], "caution": "Some of these results are doubtful; see the notes after them.", "structure": {"cell": {"a": 3.077, "c": 14.282}, "sites": [["Ru", "4e", 0, 0, 0.3942], ["Al", "2a", 0, 0, 0], ["Al", "4e", 0, 0, 0.1939]], "relaxed_in": "r²SCAN", "starting_structure": "a calculated one from the Materials Project"}, "values": {"highest_mode_slope_cm-1_per_GPa": 2.9, "highest_mode_gruneisen_parameter": 1.34, "least_gruneisen_parameter_of_modes_from_50_cm-1": 1.34, "modes": [{"frequency_cm-1": 149, "symmetry": "Eg", "allowed_in": "Raman", "gruneisen_parameter": 1.6, "slope_cm-1_per_GPa": 1.2, "kinetic_energy_and_motion": "Ru 94%"}, {"frequency_cm-1": 184, "symmetry": "A1g", "allowed_in": "Raman", "gruneisen_parameter": 2.34, "slope_cm-1_per_GPa": 2.2, "kinetic_energy_and_motion": "Ru 94%"}, {"frequency_cm-1": 266, "symmetry": "Eu", "allowed_in": "infrared", "gruneisen_parameter": 1.72, "slope_cm-1_per_GPa": 2.4, "kinetic_energy_and_motion": "Al 100%"}, {"frequency_cm-1": 271, "symmetry": "A2u", "allowed_in": "infrared", "gruneisen_parameter": 2.09, "slope_cm-1_per_GPa": 2.9, "kinetic_energy_and_motion": "Al 71%, Ru 29%"}, {"frequency_cm-1": 296, "symmetry": "Eu", "allowed_in": "infrared", "gruneisen_parameter": 1.63, "slope_cm-1_per_GPa": 2.5, "kinetic_energy_and_motion": "Al 72%, Ru 28%"}, {"frequency_cm-1": 364, "symmetry": "Eg", "allowed_in": "Raman", "gruneisen_parameter": 1.78, "slope_cm-1_per_GPa": 3.3, "kinetic_energy_and_motion": "Al 94%"}, {"frequency_cm-1": 404, "symmetry": "A1g", "allowed_in": "Raman", "gruneisen_parameter": 1.57, "slope_cm-1_per_GPa": 3.3, "kinetic_energy_and_motion": "Al 94%"}, {"frequency_cm-1": 414, "symmetry": "A2u", "allowed_in": "infrared", "gruneisen_parameter": 1.34, "slope_cm-1_per_GPa": 2.9, "kinetic_energy_and_motion": "Al 100%"}], "bulk_modulus_GPa": 194, "percent_change_of_axes_for_1_percent_of_volume": {"a": 0.3, "c": 0.39}}, "ground_state": {"method": "r²SCAN", "program": "dft", "energy_above_hull_meV_per_atom": 0, "magnetic_order": "none"}, "notes_on_the_results": {"notes": ["If it's really a metal, free electrons largely hide the infrared lines.", "A separate calculation of its harmonic spectrum, by frozen waves, found no imaginary mode at its own wavevectors."]}, "run_times": {"this_property": ["r²SCAN relaxation in a fixed cell, 5 runs (5 atoms, 1,600 k-points): from 5 s (1 step) to 12 s (3 steps) on 16 vCPUs, summing to 43 s.", "r²SCAN DFPT Γ-point phonons with their ground state, 3 runs (5 atoms, 1,600 k-points): 4.4 to 4.8 min each on 16 vCPUs (AMD EPYC), summing to 14 min.", "Together these used 3.9 vCPU-hours."]}}